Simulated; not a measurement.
{"formula": "CsLiNp2Se4", "space_group": "Cmcm", "property": "Mössbauer parameters", "of": {"nucleus": "237Np"}, "method": {"name": "r²SCAN+rVV10", "program": "dft", "known_error": "In our tests its isomer shifts missed 6 measured ones by 6 mm/s on average, of a range of 92."}, "notes": ["The parameters are for atoms at rest. They are calculated with harder PAW data than usual. Velocities are for the γ ray of 59.54 keV. The coupling is eQVzz, for the ground level's tabulated quadrupole moment Q of +3886 mb (Stone, IAEA, INDC(NDS)-0833, 2021).", "The isomer shift is against NpAl₂, from the density at the nucleus by a straight line that is fitted to the measured shifts of 6 sites. So few sites, of which only one is in a metal, make the known error itself unsure. The one of Np(VI) was missed by 16 mm/s when it was left out of the fit. We haven't compared this nucleus's calculated couplings with measured ones.", "Spin–orbit coupling is left out, which can move the gradients at and beside Np. In our tests it moved some heavy elements' by next to nothing, and Bi's in Bi₂Se₃ by over half.", "The gradients are those of the magnetic state, whose order, uneven filling of the orbitals or slight distortion can give a site a gradient or an asymmetry that the structure's symmetry forbids.", "The remaining notes are on the crystal's structure and ground state.", "A partly filled 5f shell has several states in r²SCAN, and a calculation can end in one that is up to 0.1 eV per atom above the lowest, with another gap and another ranking of the magnetic orders.", "The ground state's moments on neptunium are the spins alone, without the orbital moments that spin–orbit coupling brings. The real moments on neptunium, and their order, may be quite different, or they may vanish.", "r²SCAN puts the filled 5f levels of neptunium too high and the empty ones too low, so the real gap may be much wider than r²SCAN's.", "The ground state's band edges weren't searched for again with spin–orbit coupling, so its gap with that may be too wide. The ground state's two gaps alone don't show whether spin–orbit coupling has inverted the bands.", "With spin–orbit coupling a gap in r²SCAN+rVV10 is usually too narrow, unless the bands are inverted, so it needn't be nearer the real one than the gap without.", "r²SCAN+rVV10 can choose the wrong magnetic order, or give one to a crystal that really has none."], "values": {"sites": {"Np": {"isomer_shift_mm_per_s": 25, "quadrupole_coupling_mm_per_s": null}}}, "structure": {"cell": {"a": 4.315, "b": 14.597, "c": 14.881}, "sites": [["Cs", "4c", 0, 0.1062, 0.25], ["Li", "4c", 0, 0.829, 0.25], ["Np", "8f", 0, 0.3671, 0.0592], ["Se", "4a", 0, 0, 0], ["Se", "4c", 0, 0.4159, 0.25], ["Se", "8f", 0, 0.2597, 0.6063]], "relaxed_in": "r²SCAN+rVV10", "starting_structure": "a calculated one from the Alexandria database"}, "ground_state": {"method": "r²SCAN+rVV10", "program": "dft", "energy_above_hull_meV_per_atom": 0, "magnetic_order": "antiferromagnetic"}, "notes_on_the_results": {"notes": ["At Np the calculation gives a quadrupole coupling eQVzz of +13.09 mm/s, from Vzz = +6.69 at 74° to its shortest bond (to Se) and η = 0.21, with Vzz in 10²¹ V/m².", "No quadrupole coupling is given as a value, since the f shell may be partly filled, and this calculation can't be relied on for which of its orbitals are filled.", "No hyperfine field is given, since at Np it usually comes mostly from the 5f electrons' orbital moment, which needs spin–orbit coupling."]}, "run_times": {"this_property": ["r²SCAN+rVV10 single point with electric field gradients (32 atoms, 40 k-points, spin-polarised, 800 eV cutoff): 14 min on 32 vCPUs (Intel Xeon)."]}}